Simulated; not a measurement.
{"formula": "KClO4", "space_group": "Pnma", "property": "the electronic and static permittivities, Born charges and optical vibrations at Γ", "method": {"name": "a repeat of the dielectric response, starting from the crystal as relaxed in r²SCAN", "program": "VASP 6.6.1", "run_in": "r²SCAN", "the_first_calculation_was_run_in": "r²SCAN", "as_run": ["VASP calculated the response to a field from finite fields, and the vibrations at Γ from displacements in r²SCAN, for the crystal as our DFT code relaxed it."], "by_quantity": ["birefringence: r²SCAN, of the electrons alone, at long wavelengths; in size", "refractive index: r²SCAN, of the electrons alone, at long wavelengths"], "the_first_calculation_in_general": "Perturbation theory gives the electronic permittivity and, except in most magnets, the Born charges. Where it can't take the ground state's functional, another stands in. Harmonic vibrations give the ions' part. Against measurements, r²SCAN's electronic permittivity was typically 5% off (HSE06's 2%), at worst 31% high or 66% low, and the top frequency 3%. Across 120 crystals, r²SCAN's static permittivity was typically 4% off below 20, and 21% above. Our DFT code gives the electrons' response and force constants. A repeat uses VASP. Our own scripts take slopes where runs give only forces or Berry phases, impose symmetry and sum rules, find the modes, and apply Gonze and Lee's formulas.", "caveats": ["VASP's response to a field is on a fixed k-mesh, and unlike our DFT code's has no test of its own error."]}, "notes": ["VASP calculated the response to a field from finite fields, and the vibrations at Γ from displacements in r²SCAN, for the crystal as our DFT code relaxed it.", "VASP's response to a field is on a fixed k-mesh, and unlike our DFT code's has no test of its own error. We set its finite fields up to 2.5 times as strong as those from which VASP warns of tunnelling."], "values": {"electronic_permittivity": 2.19, "static_permittivity": 5.8, "refractive_index": 1.481, "birefringence": 0.004, "lowest_optical_vibration_at_Γ_in_cm⁻¹": 52, "highest_vibration_at_Γ_without_the_longitudinal_shift_in_cm⁻¹": 1182, "highest_vibration_at_Γ_with_the_longitudinal_shift_in_cm⁻¹": 1192}, "structure": {"cell": {"a": 8.788, "b": 5.636, "c": 7.238}, "sites": [["K", "4c", 0.1807, 0.25, 0.1593], ["Cl", "4c", 0.0701, 0.25, 0.6874], ["O", "4c", 0.1951, 0.25, 0.5571], ["O", "4c", 0.4264, 0.25, 0.9084], ["O", "8d", 0.0809, 0.0406, 0.8041]], "relaxed_in": "r²SCAN", "starting_structure": "a measured one from the Crystallography Open Database"}, "notes_on_the_results": {"notes": ["Electronic permittivity ε∞, with the ions held: 2.19 along a, 2.20 along b and 2.19 along c, with a mean of 2.19. Well below the gap and above the vibrations, the mean gives a refractive index of 1.481, and the birefringence is 0.004.", "Born charges in e, as means over directions: K +1.25, Cl +3.23, O1 −1.10 (principal values −1.78, −0.77 and −0.75), O2 −1.09 (principal values −1.86, −0.72 and −0.68), O3 −1.15 (principal values −1.89, −0.79 and −0.76).", "Static permittivity, with the ions free and the cell held: 5.18 along a, 7.04 along b and 5.25 along c, with a mean of 5.82. Of the 3.63 that the ions add to the mean, 1.07 comes from the vibration at 63 cm⁻¹ (kinetic energy 69% O and 28% K), 0.42 from that at 148 cm⁻¹ (59% K and 33% O) and 0.40 from that at 61 cm⁻¹ (83% O and 13% K). The polar vibrations' mean frequency, weighted by what each adds and taken over inverse squares, is 83 cm⁻¹.", "Optical vibrations at Γ, without the longitudinal shift, run from 52 to 1182 cm⁻¹, and number 69. The lowest one's kinetic energy is 68% O, 20% Cl and 12% K, and the highest one's 55% O and 45% Cl. With the field that a long polar wave brings, the highest frequency in any direction is 1192 cm⁻¹."]}, "run_times": {"this_calculation": ["VASP, r²SCAN finite-field permittivity and Born charges with their ground state (24 atoms, 36 k-points): 26 min on 16 vCPUs (AMD EPYC).", "VASP, r²SCAN forces in one displaced cell for Γ phonons, 22 runs (24 atoms, 24 k-points): 1.9 to 4.9 min each on 16 vCPUs, summing to 68 min.", "Together these used 25 vCPU-hours."]}}